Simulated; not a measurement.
{"formula": "Sr2Pt2O7", "space_group": "Fd-3m", "property": "orbital make-up of the electronic states", "method": {"name": "r²SCAN, with Löwdin's projections of the states", "program": "our DFT code", "known_error": "In our tests on 61 crystals, our DFT code and VASP agreed within 0.05 eV on a centre and 1 point on a share nine times in ten, but another choice of orbitals often changes a share by 10 to 60% of itself, and typically moves a centre by 0.1 eV, or by 0.3 for an early metal's d and 0.7 for a metal's p."}, "notes": ["Our DFT code projects the states on free atoms' orbitals, made orthogonal by Löwdin's method, and our own script averages over energy, so counts and shares are approximate.", "A shell's centre is the mean energy of the middle 80% of its filled states, over all its element's atoms, and its marks are the means around their 10% and 90% points. Its count includes its share of the bonds, so a formally empty shell has one too.", "What a shell has below the lowest energy that is counted, as in the 2s bands of N, O and F, is left out, so its count can be short.", "Energies are from the Fermi level, and states are counted down to −12 eV. A shell may have gaps between its marks, so its centre is a mean and needn't be a level. Weight in a distant band can pull a mark far out, and the centre too.", "Densities of states are of both spins, and are converged to about 5%, except beside narrow peaks and in dips. Those at the Fermi level are averaged over about 0.1 eV, so beside a steep edge they take in its tail.", "The rest of the states lies in shells that aren't named, such as most elements' outer s, or in no orbital, as between the atoms. Most metals' empty p shells aren't projected on, so their neighbours' counts and shares take in part of that weight.", "The empty d shell of Sr is projected on for the shares, and not for the counts.", "The d shell of Sr is wide enough to take in part of the neighbours' states, so its weight at the Fermi level can be too high.", "These states are calculated without spin–orbit coupling, which would split Pt 5d.", "The remaining notes are on the crystal's structure and ground state.", "Without a U, r²SCAN can turn an insulating oxide or halide with moments into a metal.", "r²SCAN can give a metal moments that are too large, or that the real one lacks, and can choose the wrong order."], "caution": "The crystal's structure or ground state is in some doubt; see the notes after the results.", "structure": {"origin_choice": 2, "cell": {"a": 10.481}, "sites": [["Sr", "16c", 0, 0, 0], ["Pt", "16d", 0.5, 0.5, 0.5], ["O", "8a", 0.125, 0.125, 0.125], ["O", "48f", 0.4268, 0.125, 0.125]], "relaxed_in": "r²SCAN", "starting_structure": "a calculated one from the Alexandria database"}, "values": {"filled_shells": {"Pt 5d": {"electrons_per_atom": 7.4, "centre_eV": -4.22, "lower_mark_eV": -7.0, "upper_mark_eV": -0.6}, "O 2p": {"electrons_per_atom": 4.9, "centre_eV": -2.82, "lower_mark_eV": -6.4, "upper_mark_eV": -0.7}}, "states_at_the_fermi_level_per_eV_per_atom": 0.22, "mean_states_per_eV_per_atom_in_ranges_from_the_fermi_level": {"−1.5 to 0 eV": 0.84, "−0.3 to 0 eV": 0.55, "0 to 0.3 eV": 0.27, "0 to 1.5 eV": 0.12}, "shares_at_the_fermi_level_percent": {"O 2p": 64, "Pt 5d": 28, "Sr 4d": 4, "the rest": 4}, "states_at_the_fermi_level_per_eV_per_atom_of_its_element": {"Sr 4d": 0.044, "Pt 5d": 0.35, "O 2p": 0.22}}, "ground_state": {"method": "r²SCAN", "program": "our DFT code", "energy_above_hull_meV_per_atom": 64, "magnetic_order": "ferromagnetic"}, "notes_on_the_results": {"notes": ["Within 1.5 eV of the Fermi level the density of states, per eV and atom and averaged over about 0.1 eV, is highest (1.24) at −0.80 eV. It stays above half of that from −2.73 to −0.43 eV, which reaches beyond those 1.5 eV. Unaveraged, it is under 0.002, as in a gap or a very light band, from about +0.58 to +1.53 eV.", "The remaining notes are on the crystal's structure and ground state.", "A distortion to a lower symmetry shifts atoms by up to 0.08 Å, which is averaged out in the structure that is given.", "Spin–orbit coupling takes the ground state's density of states at the Fermi level from 0.22 to 0.45 per eV per atom."]}, "run_times": {"this_property": ["Our DFT code, r²SCAN single point with density of states, 2 runs (22 atoms, 6×6×6 k-mesh, 11×11×11 k-mesh for the density of states, spin-polarised): 67 to 84 s each on 16 vCPUs (AMD EPYC).", "Of these, the runs added for the analysis of the shells (methods run: r²SCAN) used 22 vCPU-minutes.", "Of these, the runs added for the analysis of the Fermi level (methods run: r²SCAN) used 18 vCPU-minutes.", "A calculation may also rest on runs that weren't added for it."]}}